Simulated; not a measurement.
{"formula": "Y3CrPd12", "space_group": "P4/mmm", "property": "electric field gradients and quadrupole couplings", "method": {"name": "r²SCAN", "program": "our DFT code", "known_error": "In our tests on 74 crystals, none a known magnet or with a U, 83 quadrupole couplings lay typically 10% from the measured ones, but small ones can be far off, and in four salts with nearly degenerate d orbitals Fe's Mössbauer splittings were mostly 1.6 to 3 times too large."}, "notes": ["The gradients are for atoms at rest. Vzz is the tensor's principal value of largest size. A coupling is the size of eQVzz/h, for the isotope's tabulated quadrupole moment Q (Stone, IAEA, INDC(NDS)-0833, 2021). A site's number counts its element's sites in the structure's order.", "The gradients are those of the magnetic state, whose order, uneven filling of the orbitals or slight distortion can give a site a gradient or an asymmetry that the structure's symmetry forbids. Where it makes a site's atoms differ, the largest is given. An NQR line leaves out the hyperfine field of that order, which would split it.", "The remaining notes are on the crystal's structure and ground state.", "r²SCAN puts the magnetic metals Cr, Fe and Co too low in energy beside many of their compounds, so one that has been made can seem unstable, most of all where that element is among its competing phases.", "r²SCAN can give a metal moments that are too large, or that the real one lacks, and can choose the wrong order."], "caution": "Some of these results are doubtful; see the notes after them.", "structure": {"cell": {"a": 4.059, "c": 16.114}, "sites": [["Y", "1a", 0, 0, 0], ["Y", "2g", 0, 0, 0.2559], ["Cr", "1b", 0, 0, 0.5], ["Pd", "1c", 0.5, 0.5, 0], ["Pd", "1d", 0.5, 0.5, 0.5], ["Pd", "2h", 0.5, 0.5, 0.2568], ["Pd", "4i", 0, 0.5, 0.1282], ["Pd", "4i", 0, 0.5, 0.385]], "relaxed_in": "r²SCAN", "starting_structure": "a calculated one from the Alexandria database"}, "values": {"sites": {"Y1": {"Vzz_1e21_V_per_m2": 0.17, "asymmetry": 0.0}, "Y2": {"Vzz_1e21_V_per_m2": -0.28, "asymmetry": 0.0}, "Cr": {"Vzz_1e21_V_per_m2": -0.55, "asymmetry": 0.0, "Vzz_axis": "along c", "isotope": "53Cr", "quadrupole_coupling_size_MHz": 2.01, "highest_NQR_line_MHz": 1.01}, "Pd1": {"Vzz_1e21_V_per_m2": -10.8, "asymmetry": 0.0, "isotope": "105Pd", "quadrupole_coupling_size_MHz": 172, "highest_NQR_line_MHz": 51.5}, "Pd2": {"Vzz_1e21_V_per_m2": -3.82, "asymmetry": 0.0, "isotope": "105Pd", "quadrupole_coupling_size_MHz": 60.9, "highest_NQR_line_MHz": 18.3}, "Pd3": {"Vzz_1e21_V_per_m2": -10.9, "asymmetry": 0.0, "isotope": "105Pd", "quadrupole_coupling_size_MHz": 173, "highest_NQR_line_MHz": 52.0}, "Pd4": {"Vzz_1e21_V_per_m2": -10.4, "asymmetry": 0.15, "isotope": "105Pd", "quadrupole_coupling_size_MHz": 165, "highest_NQR_line_MHz": 49.3}, "Pd5": {"Vzz_1e21_V_per_m2": -7.16, "asymmetry": 0.02, "isotope": "105Pd", "quadrupole_coupling_size_MHz": 114, "highest_NQR_line_MHz": 34.3}}}, "ground_state": {"method": "r²SCAN", "program": "our DFT code", "energy_above_hull_meV_per_atom": 17, "magnetic_order": "antiferromagnetic"}, "notes_on_the_results": {"notes": ["By Löwdin's projections, Cr's d orbitals hold 4.83 electrons, and dxy + dx²−y² − (dxz + dyz)/2 − dz² is 0.00, with z along the axis of Vzz. These counts move charge from anions to cations, so they compare only between sites with like neighbours, and to about 0.03 electron. A positive imbalance makes Vzz more positive, but uneven p orbitals, which aren't counted, often outweigh it.", "The gradient at Pd1, Pd2, Pd3, Pd4 and Pd5 is what is left of large parts that cancel. In our repeats of gradients over 0.3 × 10²¹ V/m² that passed our other checks, our DFT code's and VASP's sizes differed by over a quarter at 3 of 36 sites of Pd and 12 of 55 of Pt.", "At Y1, Y2, Pd1, Pd2, Pd3, Pd4 and Pd5, a coarser mesh of k-points may change the gradient by up to a quarter, or by 0.04 × 10²¹ V/m² where it is small."]}, "run_times": {"this_property": ["Our DFT code, r²SCAN single point with electric field gradients, 2 runs (32 atoms, spin-polarised): 66 s (100 k-points) and 4.7 min (243 k-points) on 16 vCPUs.", "Our DFT code, r²SCAN single point (32 atoms, 324 k-points, spin-polarised): 5.5 min on 16 vCPUs (Intel Xeon).", "Together these used 3.0 vCPU-hours."]}}